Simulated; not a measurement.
{"material": "amorphous Zr₇₀Y₂₁Hf₉ oxynitride with 8% N", "nominal_atomic_percent": {"Hf": 3.19, "N": 5.17, "O": 59.4, "Y": 7.44, "Zr": 24.8}, "how_its_cells_were_made": "The learned potential PET-MAD-S 1.6 cooled 6 melts of about 100 atoms (starting temperature 3400 to 4300 K) at 74 to 260 K/ps, with its pressure corrected to DFT's, to 45% of their starting temperature, and then to 300 K in a few ps. VASP, in r²SCAN+rVV10 without spin, then relaxed each glass's atoms and volume at 0 K. Springs kept the hot anions from pairing. So fast a quench leaves more disorder than a real glass has, and the composition may really crystallise or unmix.", "cell": "Number 6 of 6. One cell's values scatter about the glass's.", "atoms_in_the_cell": {"Hf": 3, "N": 5, "O": 62, "Y": 9, "Zr": 25}, "structure": {"method": "A learned potential's quench, last relaxed in r²SCAN+rVV10 by our DFT code.", "cubic_cell_side_angstrom": 10.974, "positions_angstrom": {"Hf": [[9.91, 0.67, 3.5], [0.13, 6.35, 2.22], [2.26, 3.38, 6.64]], "N": [[9.51, 9.66, 10.29], [3.64, 10.54, 8.49], [3.56, 9.43, 1.99], [1.67, 7.48, 3.89], [0.49, 2.32, 7.57]], "O": [[5.87, 1.61, 10.78], [0.85, 1.29, 0.21], [1.75, 8.35, 7.49], [8.49, 2.09, 0.79], [7.46, 7.99, 8.41], [0.84, 10.7, 3.08], [3.04, 3.34, 0.09], [7.89, 0.72, 3.71], [3.91, 3.98, 5.56], [9.44, 9.95, 4.69], [4.71, 6.13, 0.07], [2.77, 1.58, 2.47], [3.53, 6.85, 5.52], [10.22, 4.74, 1.1], [0.58, 10.86, 8.84], [3.54, 3.15, 8.31], [8.86, 0.56, 7.2], [10.65, 7.48, 5.77], [7.35, 9.25, 2.35], [7.4, 7.07, 0.23], [9.71, 9.26, 7.62], [6.29, 4.57, 9.35], [7.89, 7.49, 5.4], [4.79, 8.55, 10.1], [4.19, 6.9, 2.51], [6.23, 0.07, 8.33], [4.92, 8.83, 6.86], [6.81, 5.49, 6.6], [1.85, 6.35, 1.22], [5.66, 1.86, 5.97], [2.46, 7.25, 9.73], [1.48, 2.49, 4.82], [9.06, 4.05, 9.42], [1.28, 4.87, 5.41], [9.77, 5.26, 3.69], [4.74, 6.52, 8.09], [6.74, 10.5, 5.75], [5.76, 5.5, 4.26], [10.02, 8.07, 2.69], [0.94, 4.37, 10.07], [6.66, 3.98, 0.95], [4.39, 4.11, 2.42], [8.64, 1.29, 9.47], [7.62, 5.82, 2.67], [7.61, 3.38, 4.35], [9.4, 10.81, 1.7], [0.97, 10.47, 5.52], [10.33, 7.2, 0.3], [10.38, 6.66, 8.48], [5.55, 1.57, 2.63], [9.52, 4.53, 6.2], [2.1, 5.27, 7.64], [9.8, 1.85, 5.31], [7.52, 2.78, 7.47], [3.05, 1.29, 6.38], [1.63, 9.24, 0.19], [1.15, 4.57, 2.95], [7.02, 10.08, 10.72], [3.83, 10.36, 4.8], [3.54, 0.64, 0.05], [10.38, 2.52, 2.8], [5.65, 8.28, 4.39]], "Y": [[5.55, 3.8, 7.37], [0.42, 8.62, 9.43], [5.41, 3.14, 4.16], [2.24, 1.36, 9.2], [8.57, 3.82, 2.17], [1.1, 3.32, 1.18], [3.02, 5.05, 9.61], [3.0, 5.36, 3.79], [7.11, 0.42, 1.64]], "Zr": [[6.17, 6.68, 9.65], [9.93, 0.61, 10.84], [5.49, 7.0, 6.04], [3.71, 8.53, 3.78], [9.09, 7.47, 7.17], [4.74, 10.95, 6.68], [8.71, 8.55, 0.9], [2.32, 0.73, 4.51], [8.08, 10.16, 8.76], [4.36, 2.33, 1.18], [9.52, 3.13, 7.64], [7.34, 2.93, 10.19], [10.35, 5.45, 10.14], [7.66, 1.37, 5.75], [5.77, 5.68, 1.92], [2.15, 10.74, 1.37], [10.85, 0.3, 7.02], [3.22, 7.73, 0.67], [0.17, 8.81, 4.25], [3.58, 8.43, 8.34], [7.47, 9.27, 4.34], [5.12, 10.64, 9.99], [10.81, 3.73, 4.56], [7.87, 5.41, 4.73], [1.54, 6.71, 6.31]]}}, "density": {"method": "The volume that VASP's r²SCAN+rVV10 gave after the learned potential's quench.", "known_error": "It was 4% from the measured density (root mean square) in 45 oxide glasses and dense films.", "g_per_cm3": 5.88}, "thermal_conductivity": {"method": "Calculated by the harmonic theory of Allen and Feldman, in r²SCAN+rVV10 without spin, by our plane-wave PAW DFT code. That relaxed the cell's atoms again at its volume, to 0.003 eV/Å, and found its force constants by perturbation theory, at 500 eV and Γ. They were interpolated to 4×4×4 wavevectors, with the long-ranged forces of the Born charges. A mode's diffusivity sums its couplings to the others by the heat flux, and we gave that sum's delta function a Gaussian's standard deviation of 1.1 meV, which is four spacings of the lower half of the modes. The modes have Bose–Einstein statistics, and the structure is frozen at every temperature. Anharmonicity, the long free paths of sound waves, any electrons' heat and a film's interfaces are left out.", "known_error": "It usually reads low, and it failed its check on films. For about 55 bulk oxide glasses at room temperature, it gave a median 0.8 of the measured value, and 0.65 to 1.1 for eight in ten. About a quarter of those were measured as diffusivities, which we multiplied by our own heat capacities. For 19 oxide and nitride films the median was 0.8 too, but that range was 0.5 to 1.6, and it predicted the changes between one laboratory's films no better than assuming none. In–Zn and In–Ga–Zn oxides read 0.45 to 0.75, and no oxide of Hf or Zr could be checked. Other temperatures are nearly unchecked, and the cold values can be much lower still, as Si₃N₄'s was at 100 K.", "cautions": ["Some of these results are doubtful; see the notes after them."], "at_300_k_w_per_m_k": 1.0, "along_x_y_and_z_at_300_k_w_per_m_k": [1.0, 0.951, 1.06], "by_temperature_w_per_m_k": {"100 K": 0.501, "150 K": 0.702, "200 K": 0.843, "250 K": 0.938, "300 K": 1.0, "400 K": 1.08, "500 K": 1.13, "600 K": 1.15}, "notes_on_the_results": {"cautions": ["In this cell, some interpolated modes away from Γ are imaginary, and are left out."]}}, "dielectric_response": {"method": "Perturbation theory in r²SCAN+rVV10 by our DFT code, on a shifted 2×2×2 mesh, with the ions' part from the harmonic modes at Γ. One soft mode can dominate that part in a cell.", "known_error": "These weren't themselves checked against measurements. In 356 oxide cells both constants were a median 2% above those of a method in VASP, whose static constant erred by about 25% against measured oxides. That one was 1.6 to 1.8 times too high for five of nine films with much La or Zr, and only 0.4 to 0.6 of the four highest measured constants, those of Nb₂O₅, SrTa₂O₆, LaLuO₃ and a bismuth borate.", "electronic_dielectric_constant": 4.83, "static_dielectric_constant": 27.2, "mean_born_charges_e": {"Hf": 5.02, "N": -3.09, "O": -2.6, "Y": 3.91, "Zr": 5.05}}, "notes_on_the_results": {"remarks": ["2 of the 6 melts showed Bragg peaks at first, and ended amorphous only when cooled again, faster."]}, "run_times": ["r²SCAN+rVV10 relaxation, perturbation theory with a field and Allen–Feldman sums in our DFT code (104 atoms): 649 s on 16 vCPUs (AMD EPYC)."]}